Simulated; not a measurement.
{"formula": "KYZnBr6", "space_group": "P-31c", "property": "refractive index and optical absorption", "method": {"name": "r²SCAN+rVV10 by independent particles, moved to HSE06's gap, without excitons, local fields, phonons or spin–orbit coupling", "program": "dft", "known_error": "In our tests on 54 crystals with direct gaps over 1.2 eV, it missed the refractive index measured below the gap by 3% on average, while Abbe numbers were about a quarter too high, and absorption near the edge was often only half the measured."}, "notes": ["The onsets rest on HSE06's gap, which is too narrow in such halides, and leave out excitons, which lower a real edge and so take back part of that error. In our tests on five, that gap lay from 1.5 eV under the measured edge of absorption to 0.3 above it.", "The remaining notes are on the crystal's structure and ground state.", "The gap of a halide in r²SCAN+rVV10 is typically 25 to 35% too narrow, by our tests."], "caution": "Some of these results are doubtful; see the notes after them.", "values": {"refractive_index_at_long_wavelengths": 1.82, "electronic_permittivity": 3.31, "refractive_index_at_589_nm": 1.86, "refractive_index_at_589_nm_by_polarisation": {"across c": 1.87, "along c": 1.83}, "birefringence_at_long_wavelengths": 0.032, "birefringence_at_589_nm": 0.038, "abbe_number": 28, "onset_of_direct_absorption_at_1_per_μm_eV": 4.8, "onset_above_band_gap_eV": 0.03, "onset_of_direct_absorption_at_10_per_μm_eV": 5.08, "direct_absorption_at_589_nm_per_μm": 0, "efficiency_of_an_ideal_solar_cell_0.5_μm_thick_by_direct_absorption_percent": 0.0}, "structure": {"cell": {"a": 7, "c": 13.859}, "sites": [["K", "2b", 0, 0, 0], ["Y", "2c", "1/3", "2/3", 0.25], ["Zn", "2d", "2/3", "1/3", 0.25], ["Br", "12i", 0.0181, 0.3784, 0.6378]], "relaxed_in": "r²SCAN+rVV10", "starting_structure": "a calculated one from the Alexandria database"}, "ground_state": {"method": "r²SCAN+rVV10", "program": "dft", "energy_above_hull_meV_per_atom": 49, "magnetic_order": "none"}, "notes_on_the_results": {"notes": ["Every transition is moved up by 0.78 eV, which makes the least direct gap 4.76 eV, as in HSE06. That is also its band gap.", "The transition across r²SCAN+rVV10's least direct gap, at Γ, is weak: its Kane energy 2|p|²/m is 0.44 eV, as a mean over polarisations (0.65 across c and 0.00 along c). Several states lie at each end, and the Kane energy is summed over those at one end. The first transition at that point whose mean Kane energy is 1 eV or more lies 0.24 eV higher.", "Some polarisation reaches 1 per μm at 4.79 eV, and at 4.95 eV all of them do, a spread of 0.16 eV. By axis, it is first reached at 4.79 eV across c and 4.95 eV along c.", "Up to 12 eV, the mean ε₂, smoothed by 0.1 eV, has peaks of 1.9 at 5.3 eV, 2.6 at 6.5 eV and 6.0 at 8.4 eV.", "Spin–orbit coupling, which is left out, narrows the least direct gap by 0.16 eV, and may move the onsets by as much."]}, "run_times": {"this_property": ["HSE06 single point with band energies (18 atoms, 12 k-points, bands at 4 k-points): 40 s on 16 vCPUs (Intel Xeon).", "r²SCAN+rVV10 single point with independent-particle optics (18 atoms, 32 k-points, 186 bands, k·p interpolation between the k-points): 3.4 min on 4 vCPUs (Intel Xeon).", "r²SCAN+rVV10 single point with independent-particle optics (18 atoms, 32 k-points, 1 k-point for the optics, 58 empty bands): 61 s on 4 vCPUs (Intel Xeon).", "Together these used 28 vCPU-minutes."]}}